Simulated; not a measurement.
{"material": "amorphous La₀.₉B₀.₁O₁.₅ on GaN", "family": "amorphous insulators on GaN and silicon carbide", "design": {"channel": "GaN", "host": "La", "guest": "B", "share": 0.1, "nitrogen": 0}, "what": "one periodic stack of amorphous La₀.₉B₀.₁O₁.₅ and GaN(0001), with two interfaces", "formula": "Ga120La36B4H18N120O69", "method": "Quenched from the melt with the learned potential PET-MAD, and partly relaxed in r²SCAN with the channel's inner planes held. The barriers use this stack's line-up, HSE06 edges for the channel, and dielectric-dependent PBE0 edges for the vibrating glass. The channel is two mirrored halves, whose backs are capped with hydrogen and face each other across a gap.", "check_against_measurements": {"summary": "Barriers for holes were compared with 18 photoemission values from three groups, mostly of simple oxides on GaN. A change of insulator within one group's values was 0.63 eV off, against 1.03 eV for predicting no change, but among the metal oxides alone it was hardly better than predicting no change. Barriers for electrons failed the same check (1.6 eV off, no better than no change), and oxynitrides, the interface's own dipole and the other properties are unchecked.", "properties": {"barrier for holes": {"bar": "missed, with an error in a change of 0.63 eV, where 0.5 was allowed and predicting no change gives 1.03", "least_change_taken_as_resolved": "0.65 eV"}}, "failed": {"barrier for electrons": "an error in a change of 1.63 eV, against a bar of 0.50 and 1.60 for predicting no change"}}, "known_limit": "Against 12 measured cases on GaN and SiC, ten of this method's conduction edges were within about 0.8 eV, as often high as low. MgO's was about 3 eV too low, and that of an oxide of Al and Ti 1.5 eV too high. So a change in the barrier for electrons between insulators was no better than predicting none.", "caveats": ["By our own rule, a cell is partly crystallised if its cations' strongest Bragg peak is over half a perfect crystal's. Glassy ones have 0.15 to 0.4 of it, and some lie between.", "The hybrid's gaps of these glasses can miss those of real films by about 2 eV either way. Silica's is 9.9 eV against a measured 8.9 (Afanas'ev and Stesmans, 2000), and MgO's barriers on GaN are 2.3 eV for holes and 0.1 for electrons, against a measured 1.2 and 2.8 (Supardan and colleagues, 2019)."], "against_photoemission": "This very pair wasn't compared. In the check's La₂O₃ on GaN, the barrier for holes is 0.97 eV below one group's measured value. This design may miss by another amount.", "quench_ps": 13.8, "partly_crystallised": false, "strongest_bragg_peak_of_the_cations": 0.315, "barriers_ev": {"electrons": 1.6, "holes": 0.386}, "r2scan_gap_at_one_k_point_ev": 2.277, "largest_force_left_ev_angstrom": 0.571, "structure_from_learned_potential": {"lattice_angstrom": [[9.567, 5.524, 0.0], [-9.567, 5.524, 0.0], [0.0, 0.0, 48.339]], "sites_fractional": [["Ga", 0.9971, 0.4978, 0.5821], ["Ga", 0.1628, 0.8306, 0.5796], ["Ga", 0.0001, 0.9977, 0.5819], ["Ga", 0.1655, 0.3294, 0.5826], ["Ga", 0.333, 0.6625, 0.5821], ["Ga", 0.3316, 0.1607, 0.5785], ["Ga", 0.4972, 0.4955, 0.5803], ["Ga", 0.6665, 0.8504, 0.5791], ["Ga", 0.4975, 0.9928, 0.5704], ["Ga", 0.6627, 0.3274, 0.5817], ["Ga", 0.8298, 0.6666, 0.5824], ["Ga", 0.835, 0.1653, 0.5723], ["N", 0.1656, 0.6641, 0.5684], ["N", 0.3314, 0.995, 0.5653], ["N", 0.166, 0.1637, 0.5675], ["N", 0.3298, 0.4955, 0.5676], ["N", 0.4928, 0.8252, 0.5645], ["N", 0.4994, 0.3286, 0.5671], ["N", 0.6641, 0.6737, 0.5691], ["N", 0.8379, 0.0013, 0.5652], ["N", 0.6655, 0.1631, 0.5658], ["N", 0.8283, 0.4967, 0.5685], ["N", 0.9966, 0.83, 0.5674], ["N", 0.0009, 0.3336, 0.5672], ["Ga", 0.1671, 0.6663, 0.5274], ["Ga", 0.3304, 0.9993, 0.5248], ["Ga", 0.1657, 0.1666, 0.5271], ["Ga", 0.3328, 0.4993, 0.5273], ["Ga", 0.4987, 0.8291, 0.5247], ["Ga", 0.5002, 0.3332, 0.5267], ["Ga", 0.6667, 0.6672, 0.5276], ["Ga", 0.8344, 0.9982, 0.5251], ["Ga", 0.6673, 0.1688, 0.5245], ["Ga", 0.8333, 0.5004, 0.5276], ["Ga", 0.9988, 0.8326, 0.527], ["Ga", 0.0033, 0.3363, 0.5262], ["N", 0.0, 0.5, 0.5135], ["N", 0.1667, 0.8333, 0.5135], ["N", 0.0, 0.0, 0.5135], ["N", 0.1667, 0.3333, 0.5135], ["N", 0.3333, 0.6667, 0.5135], ["N", 0.3333, 0.1667, 0.5135], ["N", 0.5, 0.5, 0.5135], ["N", 0.6667, 0.8333, 0.5135], ["N", 0.5, 0.0, 0.5135], ["N", 0.6667, 0.3333, 0.5135], ["N", 0.8333, 0.6667, 0.5135], ["N", 0.8333, 0.1667, 0.5135], ["Ga", 0.0, 0.5, 0.473], ["Ga", 0.1667, 0.8333, 0.473], ["Ga", 0.0, 0.0, 0.473], ["Ga", 0.1667, 0.3333, 0.473], ["Ga", 0.3333, 0.6667, 0.473], ["Ga", 0.3333, 0.1667, 0.473], ["Ga", 0.5, 0.5, 0.473], ["Ga", 0.6667, 0.8333, 0.473], ["Ga", 0.5, 0.0, 0.473], ["Ga", 0.6667, 0.3333, 0.473], ["Ga", 0.8333, 0.6667, 0.473], ["Ga", 0.8333, 0.1667, 0.473], ["N", 0.1667, 0.6667, 0.4597], ["N", 0.3333, 1.0, 0.4597], ["N", 0.1667, 0.1667, 0.4597], ["N", 0.3333, 0.5, 0.4597], ["N", 0.5, 0.8333, 0.4597], ["N", 0.5, 0.3333, 0.4597], ["N", 0.6667, 0.6667, 0.4597], ["N", 0.8333, 1.0, 0.4597], ["N", 0.6667, 0.1667, 0.4597], ["N", 0.8333, 0.5, 0.4597], ["N", 0.0, 0.8333, 0.4597], ["N", 1.0, 0.3333, 0.4597], ["Ga", 0.1667, 0.6667, 0.4193], ["Ga", 0.3333, 1.0, 0.4193], ["Ga", 0.1667, 0.1667, 0.4193], ["Ga", 0.3333, 0.5, 0.4193], ["Ga", 0.5, 0.8333, 0.4193], ["Ga", 0.5, 0.3333, 0.4193], ["Ga", 0.6667, 0.6667, 0.4193], ["Ga", 0.8333, 1.0, 0.4193], ["Ga", 0.6667, 0.1667, 0.4193], ["Ga", 0.8333, 0.5, 0.4193], ["Ga", 0.0, 0.8333, 0.4193], ["Ga", 1.0, 0.3333, 0.4193], ["N", 0.0, 0.5, 0.406], ["N", 0.1667, 0.8333, 0.406], ["N", 0.0, 0.0, 0.406], ["N", 0.1667, 0.3333, 0.406], ["N", 0.3333, 0.6667, 0.406], ["N", 0.3333, 0.1667, 0.406], ["N", 0.5, 0.5, 0.406], ["N", 0.6667, 0.8333, 0.406], ["N", 0.5, 0.0, 0.406], ["N", 0.6667, 0.3333, 0.406], ["N", 0.8333, 0.6667, 0.406], ["N", 0.8333, 0.1667, 0.406], ["Ga", 0.0, 0.5, 0.3655], ["Ga", 0.1667, 0.8333, 0.3655], ["Ga", 0.0, 0.0, 0.3655], ["Ga", 0.1667, 0.3333, 0.3655], ["Ga", 0.3333, 0.6667, 0.3655], ["Ga", 0.3333, 0.1667, 0.3655], ["Ga", 0.5, 0.5, 0.3655], ["Ga", 0.6667, 0.8333, 0.3655], ["Ga", 0.5, 0.0, 0.3655], ["Ga", 0.6667, 0.3333, 0.3655], ["Ga", 0.8333, 0.6667, 0.3655], ["Ga", 0.8333, 0.1667, 0.3655], ["N", 0.1667, 0.6667, 0.3523], ["N", 0.3333, 1.0, 0.3523], ["N", 0.1667, 0.1667, 0.3523], ["N", 0.3333, 0.5, 0.3523], ["N", 0.5, 0.8333, 0.3523], ["N", 0.5, 0.3333, 0.3523], ["N", 0.6667, 0.6667, 0.3523], ["N", 0.8333, 1.0, 0.3523], ["N", 0.6667, 0.1667, 0.3523], ["N", 0.8333, 0.5, 0.3523], ["N", 0.0, 0.8333, 0.3523], ["N", 1.0, 0.3333, 0.3523], ["H", 0.3333, 1.0, 0.3312], ["H", 0.1667, 0.1667, 0.3312], ["H", 0.3333, 0.5, 0.3312], ["H", 0.5, 0.8333, 0.3312], ["H", 0.6667, 0.6667, 0.3312], ["H", 0.6667, 0.1667, 0.3312], ["H", 0.8333, 0.5, 0.3312], ["H", 0.0, 0.8333, 0.3312], ["H", 1.0, 0.3333, 0.3312], ["Ga", 0.0017, 0.5019, 0.0098], ["Ga", 0.1648, 0.8358, 0.9991], ["Ga", 0.9994, 0.9963, 0.0013], ["Ga", 0.1715, 0.3359, 0.0099], ["Ga", 0.3214, 0.6551, 0.0], ["Ga", 0.3411, 0.1694, 0.9983], ["Ga", 0.504, 0.5044, 0.9989], ["Ga", 0.6729, 0.8349, 0.9963], ["Ga", 0.4992, 0.9911, 0.9977], ["Ga", 0.673, 0.3272, 0.9991], ["Ga", 0.8336, 0.661, 0.9979], ["Ga", 0.8501, 0.1708, 0.9986], ["N", 0.1668, 0.6711, 0.0148], ["N", 0.3363, 0.0008, 0.0119], ["N", 0.1712, 0.1671, 0.0133], ["N", 0.3385, 0.5008, 0.0151], ["N", 0.4969, 0.823, 0.0111], ["N", 0.5071, 0.3358, 0.0119], ["N", 0.6714, 0.6689, 0.012], ["N", 0.8344, 0.9999, 0.0131], ["N", 0.6719, 0.159, 0.0117], ["N", 0.8321, 0.4964, 0.0141], ["N", 0.9974, 0.8288, 0.0135], ["N", 0.0045, 0.3363, 0.0159], ["Ga", 0.1695, 0.6703, 0.0552], ["Ga", 0.3345, 0.0003, 0.0529], ["Ga", 0.1675, 0.1637, 0.0547], ["Ga", 0.3372, 0.5031, 0.0554], ["Ga", 0.5011, 0.8329, 0.0524], ["Ga", 0.5009, 0.3339, 0.0529], ["Ga", 0.6679, 0.6682, 0.0527], ["Ga", 0.8322, 0.999, 0.0534], ["Ga", 0.6668, 0.1649, 0.0527], ["Ga", 0.83, 0.5, 0.0548], ["Ga", 0.9992, 0.8316, 0.0535], ["Ga", 0.998, 0.3312, 0.0566], ["N", 0.0, 0.5, 0.067], ["N", 0.1667, 0.8333, 0.067], ["N", 0.0, 0.0, 0.067], ["N", 0.1667, 0.3333, 0.067], ["N", 0.3333, 0.6667, 0.067], ["N", 0.3333, 0.1667, 0.067], ["N", 0.5, 0.5, 0.067], ["N", 0.6667, 0.8333, 0.067], ["N", 0.5, 0.0, 0.067], ["N", 0.6667, 0.3333, 0.067], ["N", 0.8333, 0.6667, 0.067], ["N", 0.8333, 0.1667, 0.067], ["Ga", 0.0, 0.5, 0.1075], ["Ga", 0.1667, 0.8333, 0.1075], ["Ga", 0.0, 0.0, 0.1075], ["Ga", 0.1667, 0.3333, 0.1075], ["Ga", 0.3333, 0.6667, 0.1075], ["Ga", 0.3333, 0.1667, 0.1075], ["Ga", 0.5, 0.5, 0.1075], ["Ga", 0.6667, 0.8333, 0.1075], ["Ga", 0.5, 0.0, 0.1075], ["Ga", 0.6667, 0.3333, 0.1075], ["Ga", 0.8333, 0.6667, 0.1075], ["Ga", 0.8333, 0.1667, 0.1075], ["N", 0.1667, 0.6667, 0.1207], ["N", 0.3333, 1.0, 0.1207], ["N", 0.1667, 0.1667, 0.1207], ["N", 0.3333, 0.5, 0.1207], ["N", 0.5, 0.8333, 0.1207], ["N", 0.5, 0.3333, 0.1207], ["N", 0.6667, 0.6667, 0.1207], ["N", 0.8333, 1.0, 0.1207], ["N", 0.6667, 0.1667, 0.1207], ["N", 0.8333, 0.5, 0.1207], ["N", 0.0, 0.8333, 0.1207], ["N", 1.0, 0.3333, 0.1207], ["Ga", 0.1667, 0.6667, 0.1612], ["Ga", 0.3333, 1.0, 0.1612], ["Ga", 0.1667, 0.1667, 0.1612], ["Ga", 0.3333, 0.5, 0.1612], ["Ga", 0.5, 0.8333, 0.1612], ["Ga", 0.5, 0.3333, 0.1612], ["Ga", 0.6667, 0.6667, 0.1612], ["Ga", 0.8333, 1.0, 0.1612], ["Ga", 0.6667, 0.1667, 0.1612], ["Ga", 0.8333, 0.5, 0.1612], ["Ga", 0.0, 0.8333, 0.1612], ["Ga", 1.0, 0.3333, 0.1612], ["N", 0.0, 0.5, 0.1744], ["N", 0.1667, 0.8333, 0.1744], ["N", 0.0, 0.0, 0.1744], ["N", 0.1667, 0.3333, 0.1744], ["N", 0.3333, 0.6667, 0.1744], ["N", 0.3333, 0.1667, 0.1744], ["N", 0.5, 0.5, 0.1744], ["N", 0.6667, 0.8333, 0.1744], ["N", 0.5, 0.0, 0.1744], ["N", 0.6667, 0.3333, 0.1744], ["N", 0.8333, 0.6667, 0.1744], ["N", 0.8333, 0.1667, 0.1744], ["Ga", 0.0, 0.5, 0.2149], ["Ga", 0.1667, 0.8333, 0.2149], ["Ga", 0.0, 0.0, 0.2149], ["Ga", 0.1667, 0.3333, 0.2149], ["Ga", 0.3333, 0.6667, 0.2149], ["Ga", 0.3333, 0.1667, 0.2149], ["Ga", 0.5, 0.5, 0.2149], ["Ga", 0.6667, 0.8333, 0.2149], ["Ga", 0.5, 0.0, 0.2149], ["Ga", 0.6667, 0.3333, 0.2149], ["Ga", 0.8333, 0.6667, 0.2149], ["Ga", 0.8333, 0.1667, 0.2149], ["N", 0.1667, 0.6667, 0.2282], ["N", 0.3333, 1.0, 0.2282], ["N", 0.1667, 0.1667, 0.2282], ["N", 0.3333, 0.5, 0.2282], ["N", 0.5, 0.8333, 0.2282], ["N", 0.5, 0.3333, 0.2282], ["N", 0.6667, 0.6667, 0.2282], ["N", 0.8333, 1.0, 0.2282], ["N", 0.6667, 0.1667, 0.2282], ["N", 0.8333, 0.5, 0.2282], ["N", 0.0, 0.8333, 0.2282], ["N", 1.0, 0.3333, 0.2282], ["H", 0.3333, 1.0, 0.2493], ["H", 0.1667, 0.1667, 0.2493], ["H", 0.3333, 0.5, 0.2493], ["H", 0.5, 0.8333, 0.2493], ["H", 0.6667, 0.6667, 0.2493], ["H", 0.6667, 0.1667, 0.2493], ["H", 0.8333, 0.5, 0.2493], ["H", 0.0, 0.8333, 0.2493], ["H", 1.0, 0.3333, 0.2493], ["La", 0.3304, 0.4236, 0.7116], ["La", 0.6478, 0.622, 0.7778], ["O", 0.5993, 0.9109, 0.7378], ["La", 0.99, 0.9497, 0.7489], ["O", 0.0873, 0.1581, 0.8532], ["La", 0.3749, 0.1543, 0.7921], ["O", 0.7998, 0.5969, 0.8126], ["O", 0.4939, 0.9712, 0.9594], ["O", 0.8356, 0.6349, 0.9602], ["La", 0.1846, 0.5522, 0.6517], ["O", 0.34, 0.3636, 0.9115], ["O", 0.8147, 0.912, 0.7833], ["La", 0.3157, 0.9827, 0.9304], ["O", 0.803, 0.35, 0.8514], ["O", 0.8223, 0.6622, 0.6203], ["O", 0.3373, 0.1219, 0.6162], ["O", 0.5085, 0.9077, 0.8459], ["O", 0.6046, 0.1435, 0.6895], ["O", 0.5444, 0.178, 0.9136], ["O", 0.7978, 0.0604, 0.8323], ["O", 0.0175, 0.0106, 0.9642], ["La", 0.5996, 0.7042, 0.6373], ["O", 0.9752, 0.9925, 0.6185], ["O", 0.3422, 0.1865, 0.96], ["La", 0.0369, 0.73, 0.8018], ["O", 0.9745, 0.4584, 0.8995], ["La", 0.5584, 0.1406, 0.867], ["O", 0.5037, 0.2493, 0.8323], ["O", 0.6863, 0.8472, 0.9576], ["O", 0.9977, 0.4864, 0.6194], ["La", 0.3671, 0.7129, 0.7489], ["La", 0.4567, 0.7006, 0.9386], ["La", 0.8164, 0.4769, 0.6479], ["O", 0.0132, 0.3349, 0.7981], ["La", 0.7006, 0.8964, 0.8696], ["O", 0.0871, 0.7343, 0.8462], ["La", 0.2974, 0.7486, 0.8704], ["O", 0.1701, 0.3537, 0.6748], ["O", 0.7965, 0.6291, 0.6817], ["B", 0.7447, 0.2419, 0.6863], ["O", 0.3217, 0.9755, 0.8793], ["B", 0.2877, 0.9911, 0.6285], ["O", 0.8582, 0.4473, 0.7591], ["B", 0.7368, 0.0149, 0.7343], ["O", 0.1236, 0.0412, 0.9142], ["O", 0.5867, 0.1329, 0.7864], ["La", 0.2436, 0.5211, 0.8093], ["O", 0.1806, 0.8704, 0.6173], ["La", 0.9791, 0.1346, 0.6548], ["O", 0.8318, 0.9867, 0.721], ["La", 0.3056, 0.0466, 0.6987], ["O", 0.5037, 0.4789, 0.6178], ["La", 0.0615, 0.6025, 0.9385], ["O", 0.149, 0.8211, 0.9617], ["O", 0.1666, 0.5767, 0.7216], ["O", 0.0103, 0.7324, 0.9077], ["O", 0.5646, 0.3757, 0.7733], ["La", 0.9016, 0.8323, 0.9343], ["La", 0.1052, 0.9648, 0.8703], ["La", 0.7361, 0.3614, 0.8067], ["La", 0.9996, 0.3653, 0.7499], ["O", 0.1576, 0.3189, 0.6201], ["O", 0.658, 0.2766, 0.6182], ["B", 0.2248, 0.3172, 0.7695], ["La", 0.4233, 0.4621, 0.8733], ["O", 0.2623, 0.3018, 0.7956], ["La", 0.9606, 0.6225, 0.7151], ["O", 0.1489, 0.075, 0.6659], ["O", 0.7626, 0.1028, 0.8926], ["O", 0.4079, 0.2875, 0.6916], ["La", 0.8631, 0.5836, 0.8736], ["O", 0.2311, 0.5042, 0.8558], ["O", 0.8241, 0.7098, 0.743], ["O", 0.783, 0.149, 0.7435], ["O", 0.1996, 0.6746, 0.7837], ["O", 0.8125, 0.2259, 0.6632], ["O", 0.0381, 0.6346, 0.6676], ["O", 0.0773, 0.8691, 0.7108], ["La", 0.9859, 0.8321, 0.6548], ["O", 0.1156, 0.9661, 0.7933], ["La", 0.6232, 0.2464, 0.7407], ["O", 0.651, 0.9314, 0.6125], ["La", 0.5666, 0.3909, 0.9356], ["O", 0.8623, 0.8254, 0.8758], ["O", 0.3815, 0.0948, 0.7432], ["La", 0.5959, 0.0694, 0.6411], ["O", 0.48, 0.6963, 0.792], ["O", 0.4864, 0.5184, 0.9616], ["O", 0.3665, 0.6747, 0.6193], ["O", 0.6345, 0.4879, 0.8909], ["La", 0.9632, 0.297, 0.869], ["La", 0.6918, 0.7422, 0.7056], ["O", 0.3569, 0.9834, 0.6513], ["La", 0.0021, 0.1131, 0.8101], ["O", 0.4658, 0.599, 0.6747], ["La", 0.1626, 0.2206, 0.9427], ["O", 0.5093, 0.6092, 0.7357], ["O", 0.1466, 0.2094, 0.7516], ["O", 0.9214, 0.2153, 0.9628], ["O", 0.2551, 0.4482, 0.7603], ["O", 0.496, 0.6912, 0.8891], ["O", 0.8077, 0.3637, 0.7008], ["La", 0.3384, 0.3072, 0.647], ["O", 0.2905, 0.7515, 0.9168], ["La", 0.6265, 0.9514, 0.7987], ["La", 0.7103, 0.1377, 0.939], ["O", 0.2518, 0.5896, 0.965], ["O", 0.6994, 0.3221, 0.9619], ["O", 0.7932, 0.8777, 0.6639]]}, "structure_after_r2scan": {"lattice_angstrom": [[9.567, 5.524, 0.0], [-9.567, 5.524, 0.0], [0.0, 0.0, 48.339]], "sites_fractional": [["Ga", 0.999, 0.4978, 0.5838], ["Ga", 0.1685, 0.8342, 0.5807], ["Ga", 0.9994, 0.9992, 0.5821], ["Ga", 0.1645, 0.3264, 0.5821], ["Ga", 0.3319, 0.662, 0.5824], ["Ga", 0.3342, 0.1596, 0.5793], ["Ga", 0.4981, 0.4954, 0.5809], ["Ga", 0.6647, 0.8478, 0.576], ["Ga", 0.5127, 0.9903, 0.5774], ["Ga", 0.6635, 0.3252, 0.5822], ["Ga", 0.8325, 0.6683, 0.582], ["Ga", 0.8299, 0.1624, 0.5744], ["N", 0.1649, 0.6643, 0.5689], ["N", 0.3422, 0.9957, 0.5674], ["N", 0.1679, 0.1616, 0.5673], ["N", 0.3299, 0.4945, 0.568], ["N", 0.4894, 0.8193, 0.5636], ["N", 0.5005, 0.3295, 0.5676], ["N", 0.6651, 0.6725, 0.5686], ["N", 0.8378, 0.0015, 0.5648], ["N", 0.6664, 0.1662, 0.565], ["N", 0.8301, 0.497, 0.5691], ["N", 0.0011, 0.833, 0.5677], ["N", 0.9989, 0.3318, 0.568], ["Ga", 0.1668, 0.6663, 0.5279], ["Ga", 0.3341, 0.9989, 0.5267], ["Ga", 0.1665, 0.1661, 0.5272], ["Ga", 0.3329, 0.4997, 0.5276], ["Ga", 0.4975, 0.8309, 0.5247], ["Ga", 0.5004, 0.333, 0.5271], ["Ga", 0.6665, 0.6667, 0.5273], ["Ga", 0.8351, 0.9999, 0.525], ["Ga", 0.6659, 0.1676, 0.5253], ["Ga", 0.8333, 0.4997, 0.5282], ["Ga", 0.9998, 0.8333, 0.5274], ["Ga", 0.0017, 0.3353, 0.5269], ["N", 0.0, 0.5, 0.5135], ["N", 0.1667, 0.8333, 0.5135], ["N", 0.0, 0.0, 0.5135], ["N", 0.1667, 0.3333, 0.5135], ["N", 0.3333, 0.6667, 0.5135], ["N", 0.3333, 0.1667, 0.5135], ["N", 0.5, 0.5, 0.5135], ["N", 0.6667, 0.8333, 0.5135], ["N", 0.5, 0.0, 0.5135], ["N", 0.6667, 0.3333, 0.5135], ["N", 0.8333, 0.6667, 0.5135], ["N", 0.8333, 0.1667, 0.5135], ["Ga", 0.0, 0.5, 0.473], ["Ga", 0.1667, 0.8333, 0.473], ["Ga", 0.0, 0.0, 0.473], ["Ga", 0.1667, 0.3333, 0.473], ["Ga", 0.3333, 0.6667, 0.473], ["Ga", 0.3333, 0.1667, 0.473], ["Ga", 0.5, 0.5, 0.473], ["Ga", 0.6667, 0.8333, 0.473], ["Ga", 0.5, 0.0, 0.473], ["Ga", 0.6667, 0.3333, 0.473], ["Ga", 0.8333, 0.6667, 0.473], ["Ga", 0.8333, 0.1667, 0.473], ["N", 0.1667, 0.6667, 0.4597], ["N", 0.3333, 1.0, 0.4597], ["N", 0.1667, 0.1667, 0.4597], ["N", 0.3333, 0.5, 0.4597], ["N", 0.5, 0.8333, 0.4597], ["N", 0.5, 0.3333, 0.4597], ["N", 0.6667, 0.6667, 0.4597], ["N", 0.8333, 1.0, 0.4597], ["N", 0.6667, 0.1667, 0.4597], ["N", 0.8333, 0.5, 0.4597], ["N", 0.0, 0.8333, 0.4597], ["N", 1.0, 0.3333, 0.4597], ["Ga", 0.1667, 0.6667, 0.4193], ["Ga", 0.3333, 1.0, 0.4193], ["Ga", 0.1667, 0.1667, 0.4193], ["Ga", 0.3333, 0.5, 0.4193], ["Ga", 0.5, 0.8333, 0.4193], ["Ga", 0.5, 0.3333, 0.4193], ["Ga", 0.6667, 0.6667, 0.4193], ["Ga", 0.8333, 1.0, 0.4193], ["Ga", 0.6667, 0.1667, 0.4193], ["Ga", 0.8333, 0.5, 0.4193], ["Ga", 0.0, 0.8333, 0.4193], ["Ga", 1.0, 0.3333, 0.4193], ["N", 0.0, 0.5, 0.406], ["N", 0.1667, 0.8333, 0.406], ["N", 0.0, 0.0, 0.406], ["N", 0.1667, 0.3333, 0.406], ["N", 0.3333, 0.6667, 0.406], ["N", 0.3333, 0.1667, 0.406], ["N", 0.5, 0.5, 0.406], ["N", 0.6667, 0.8333, 0.406], ["N", 0.5, 0.0, 0.406], ["N", 0.6667, 0.3333, 0.406], ["N", 0.8333, 0.6667, 0.406], ["N", 0.8333, 0.1667, 0.406], ["Ga", 0.0, 0.5, 0.3655], ["Ga", 0.1667, 0.8333, 0.3655], ["Ga", 0.0, 0.0, 0.3655], ["Ga", 0.1667, 0.3333, 0.3655], ["Ga", 0.3333, 0.6667, 0.3655], ["Ga", 0.3333, 0.1667, 0.3655], ["Ga", 0.5, 0.5, 0.3655], ["Ga", 0.6667, 0.8333, 0.3655], ["Ga", 0.5, 0.0, 0.3655], ["Ga", 0.6667, 0.3333, 0.3655], ["Ga", 0.8333, 0.6667, 0.3655], ["Ga", 0.8333, 0.1667, 0.3655], ["N", 0.1667, 0.6667, 0.3523], ["N", 0.3333, 1.0, 0.3523], ["N", 0.1667, 0.1667, 0.3523], ["N", 0.3333, 0.5, 0.3523], ["N", 0.5, 0.8333, 0.3523], ["N", 0.5, 0.3333, 0.3523], ["N", 0.6667, 0.6667, 0.3523], ["N", 0.8333, 1.0, 0.3523], ["N", 0.6667, 0.1667, 0.3523], ["N", 0.8333, 0.5, 0.3523], ["N", 0.0, 0.8333, 0.3523], ["N", 1.0, 0.3333, 0.3523], ["H", 0.3333, 1.0, 0.3312], ["H", 0.1667, 0.1667, 0.3312], ["H", 0.3333, 0.5, 0.3312], ["H", 0.5, 0.8333, 0.3312], ["H", 0.6667, 0.6667, 0.3312], ["H", 0.6667, 0.1667, 0.3312], ["H", 0.8333, 0.5, 0.3312], ["H", 0.0, 0.8333, 0.3312], ["H", 1.0, 0.3333, 0.3312], ["Ga", 0.0028, 0.5033, 0.0084], ["Ga", 0.1662, 0.8396, 0.9995], ["Ga", 0.9986, 0.9995, 0.0008], ["Ga", 0.1716, 0.3394, 0.0088], ["Ga", 0.3222, 0.6581, 0.9994], ["Ga", 0.3397, 0.1732, 0.998], ["Ga", 0.5048, 0.5066, 0.9999], ["Ga", 0.669, 0.8343, 0.9954], ["Ga", 0.4999, 0.9969, 0.9974], ["Ga", 0.6723, 0.3317, 0.9992], ["Ga", 0.8353, 0.666, 0.9975], ["Ga", 0.8473, 0.1719, 0.9984], ["N", 0.1671, 0.673, 0.0147], ["N", 0.337, 0.0055, 0.0123], ["N", 0.1703, 0.1699, 0.0134], ["N", 0.3382, 0.5035, 0.0153], ["N", 0.4963, 0.8268, 0.0109], ["N", 0.5062, 0.3374, 0.0125], ["N", 0.6729, 0.6721, 0.0124], ["N", 0.8318, 0.0005, 0.0128], ["N", 0.6724, 0.1637, 0.0119], ["N", 0.8343, 0.5006, 0.0138], ["N", 0.9985, 0.8333, 0.0135], ["N", 0.0039, 0.3374, 0.0158], ["Ga", 0.1692, 0.6701, 0.0547], ["Ga", 0.3347, 0.0011, 0.0527], ["Ga", 0.1674, 0.1644, 0.0543], ["Ga", 0.3368, 0.503, 0.0551], ["Ga", 0.5009, 0.8332, 0.0519], ["Ga", 0.5006, 0.3338, 0.0528], ["Ga", 0.6685, 0.669, 0.0525], ["Ga", 0.8315, 0.9989, 0.0528], ["Ga", 0.6669, 0.1654, 0.0524], ["Ga", 0.8306, 0.5005, 0.0543], ["Ga", 0.9992, 0.8323, 0.0533], ["Ga", 0.9981, 0.3317, 0.056], ["N", 0.0, 0.5, 0.067], ["N", 0.1667, 0.8333, 0.067], ["N", 0.0, 0.0, 0.067], ["N", 0.1667, 0.3333, 0.067], ["N", 0.3333, 0.6667, 0.067], ["N", 0.3333, 0.1667, 0.067], ["N", 0.5, 0.5, 0.067], ["N", 0.6667, 0.8333, 0.067], ["N", 0.5, 0.0, 0.067], ["N", 0.6667, 0.3333, 0.067], ["N", 0.8333, 0.6667, 0.067], ["N", 0.8333, 0.1667, 0.067], ["Ga", 0.0, 0.5, 0.1075], ["Ga", 0.1667, 0.8333, 0.1075], ["Ga", 0.0, 0.0, 0.1075], ["Ga", 0.1667, 0.3333, 0.1075], ["Ga", 0.3333, 0.6667, 0.1075], ["Ga", 0.3333, 0.1667, 0.1075], ["Ga", 0.5, 0.5, 0.1075], ["Ga", 0.6667, 0.8333, 0.1075], ["Ga", 0.5, 0.0, 0.1075], ["Ga", 0.6667, 0.3333, 0.1075], ["Ga", 0.8333, 0.6667, 0.1075], ["Ga", 0.8333, 0.1667, 0.1075], ["N", 0.1667, 0.6667, 0.1207], ["N", 0.3333, 1.0, 0.1207], ["N", 0.1667, 0.1667, 0.1207], ["N", 0.3333, 0.5, 0.1207], ["N", 0.5, 0.8333, 0.1207], ["N", 0.5, 0.3333, 0.1207], ["N", 0.6667, 0.6667, 0.1207], ["N", 0.8333, 1.0, 0.1207], ["N", 0.6667, 0.1667, 0.1207], ["N", 0.8333, 0.5, 0.1207], ["N", 0.0, 0.8333, 0.1207], ["N", 1.0, 0.3333, 0.1207], ["Ga", 0.1667, 0.6667, 0.1612], ["Ga", 0.3333, 1.0, 0.1612], ["Ga", 0.1667, 0.1667, 0.1612], ["Ga", 0.3333, 0.5, 0.1612], ["Ga", 0.5, 0.8333, 0.1612], ["Ga", 0.5, 0.3333, 0.1612], ["Ga", 0.6667, 0.6667, 0.1612], ["Ga", 0.8333, 1.0, 0.1612], ["Ga", 0.6667, 0.1667, 0.1612], ["Ga", 0.8333, 0.5, 0.1612], ["Ga", 0.0, 0.8333, 0.1612], ["Ga", 1.0, 0.3333, 0.1612], ["N", 0.0, 0.5, 0.1744], ["N", 0.1667, 0.8333, 0.1744], ["N", 0.0, 0.0, 0.1744], ["N", 0.1667, 0.3333, 0.1744], ["N", 0.3333, 0.6667, 0.1744], ["N", 0.3333, 0.1667, 0.1744], ["N", 0.5, 0.5, 0.1744], ["N", 0.6667, 0.8333, 0.1744], ["N", 0.5, 0.0, 0.1744], ["N", 0.6667, 0.3333, 0.1744], ["N", 0.8333, 0.6667, 0.1744], ["N", 0.8333, 0.1667, 0.1744], ["Ga", 0.0, 0.5, 0.2149], ["Ga", 0.1667, 0.8333, 0.2149], ["Ga", 0.0, 0.0, 0.2149], ["Ga", 0.1667, 0.3333, 0.2149], ["Ga", 0.3333, 0.6667, 0.2149], ["Ga", 0.3333, 0.1667, 0.2149], ["Ga", 0.5, 0.5, 0.2149], ["Ga", 0.6667, 0.8333, 0.2149], ["Ga", 0.5, 0.0, 0.2149], ["Ga", 0.6667, 0.3333, 0.2149], ["Ga", 0.8333, 0.6667, 0.2149], ["Ga", 0.8333, 0.1667, 0.2149], ["N", 0.1667, 0.6667, 0.2282], ["N", 0.3333, 1.0, 0.2282], ["N", 0.1667, 0.1667, 0.2282], ["N", 0.3333, 0.5, 0.2282], ["N", 0.5, 0.8333, 0.2282], ["N", 0.5, 0.3333, 0.2282], ["N", 0.6667, 0.6667, 0.2282], ["N", 0.8333, 1.0, 0.2282], ["N", 0.6667, 0.1667, 0.2282], ["N", 0.8333, 0.5, 0.2282], ["N", 0.0, 0.8333, 0.2282], ["N", 1.0, 0.3333, 0.2282], ["H", 0.3333, 1.0, 0.2493], ["H", 0.1667, 0.1667, 0.2493], ["H", 0.3333, 0.5, 0.2493], ["H", 0.5, 0.8333, 0.2493], ["H", 0.6667, 0.6667, 0.2493], ["H", 0.6667, 0.1667, 0.2493], ["H", 0.8333, 0.5, 0.2493], ["H", 0.0, 0.8333, 0.2493], ["H", 1.0, 0.3333, 0.2493], ["La", 0.3236, 0.4546, 0.7121], ["La", 0.6356, 0.6531, 0.776], ["O", 0.6071, 0.9577, 0.7384], ["La", 0.9885, 0.9869, 0.7487], ["O", 0.0688, 0.1656, 0.8548], ["La", 0.3633, 0.186, 0.7917], ["O", 0.7856, 0.6314, 0.8115], ["O", 0.499, 0.9943, 0.9597], ["O", 0.8425, 0.6481, 0.96], ["La", 0.1936, 0.5914, 0.6577], ["O", 0.3384, 0.4141, 0.9136], ["O", 0.8182, 0.953, 0.7833], ["La", 0.3124, 0.9915, 0.9299], ["O", 0.7911, 0.377, 0.8508], ["O", 0.8259, 0.6727, 0.6197], ["O", 0.3347, 0.1303, 0.6176], ["O", 0.5055, 0.9325, 0.8454], ["O", 0.5995, 0.1626, 0.6923], ["O", 0.5374, 0.1912, 0.9129], ["O", 0.796, 0.0992, 0.832], ["O", 0.0112, 0.0177, 0.964], ["La", 0.5919, 0.7141, 0.6368], ["O", 0.9562, 0.9944, 0.618], ["O", 0.3367, 0.1956, 0.9602], ["La", 0.0242, 0.7541, 0.7998], ["O", 0.9515, 0.4622, 0.9008], ["La", 0.5491, 0.1599, 0.8655], ["O", 0.4866, 0.2776, 0.8333], ["O", 0.6733, 0.8365, 0.9572], ["O", 0.0022, 0.4952, 0.6214], ["La", 0.3659, 0.7517, 0.7473], ["La", 0.4452, 0.6801, 0.9352], ["La", 0.8176, 0.4897, 0.6471], ["O", 0.0144, 0.373, 0.799], ["La", 0.7016, 0.9185, 0.8675], ["O", 0.0788, 0.7449, 0.8437], ["La", 0.297, 0.7675, 0.87], ["O", 0.1667, 0.3764, 0.6735], ["O", 0.7893, 0.6787, 0.6797], ["B", 0.7346, 0.2695, 0.6878], ["O", 0.3145, 0.9897, 0.8791], ["B", 0.2922, 1.0, 0.6294], ["O", 0.8558, 0.4939, 0.7589], ["B", 0.7449, 0.0619, 0.7346], ["O", 0.1265, 0.0588, 0.9137], ["O", 0.5794, 0.1681, 0.7874], ["La", 0.2422, 0.5604, 0.8094], ["O", 0.1835, 0.8779, 0.6186], ["La", 0.9776, 0.1633, 0.6542], ["O", 0.8378, 0.0334, 0.7205], ["La", 0.3003, 0.0692, 0.6996], ["O", 0.5075, 0.4867, 0.6185], ["La", 0.0613, 0.6151, 0.9376], ["O", 0.1551, 0.831, 0.9625], ["O", 0.2027, 0.6018, 0.7147], ["O", 0.0209, 0.7529, 0.9073], ["O", 0.5514, 0.407, 0.7721], ["La", 0.8961, 0.8422, 0.933], ["La", 0.0978, 0.9773, 0.8694], ["La", 0.7208, 0.3964, 0.8072], ["La", 0.0063, 0.4183, 0.7525], ["O", 0.1494, 0.3053, 0.6191], ["O", 0.6621, 0.2782, 0.6191], ["B", 0.2281, 0.3548, 0.7714], ["La", 0.4155, 0.4764, 0.8717], ["O", 0.2628, 0.3433, 0.7982], ["La", 0.9291, 0.6526, 0.7151], ["O", 0.1332, 0.0883, 0.6669], ["O", 0.758, 0.1177, 0.8918], ["O", 0.3965, 0.3071, 0.6924], ["La", 0.8581, 0.5987, 0.8743], ["O", 0.2199, 0.5187, 0.8558], ["O", 0.8111, 0.7488, 0.7412], ["O", 0.7929, 0.1946, 0.7451], ["O", 0.1725, 0.6823, 0.7783], ["O", 0.8113, 0.2523, 0.6668], ["O", 0.0265, 0.6572, 0.6685], ["O", 0.0818, 0.8932, 0.7153], ["La", 0.9821, 0.8514, 0.6523], ["O", 0.1111, 0.9962, 0.7952], ["La", 0.6154, 0.2718, 0.7414], ["O", 0.634, 0.968, 0.6056], ["La", 0.5613, 0.3993, 0.9348], ["O", 0.8557, 0.8413, 0.8804], ["O", 0.3768, 0.1159, 0.7438], ["La", 0.603, 0.0751, 0.6456], ["O", 0.4754, 0.7368, 0.7909], ["O", 0.488, 0.5219, 0.9632], ["O", 0.366, 0.6853, 0.6196], ["O", 0.627, 0.5041, 0.8912], ["La", 0.9532, 0.3165, 0.8668], ["La", 0.6827, 0.7928, 0.7046], ["O", 0.3598, 0.9949, 0.6527], ["La", 0.0028, 0.1469, 0.8102], ["O", 0.4571, 0.6283, 0.6737], ["La", 0.1555, 0.2299, 0.9413], ["O", 0.5039, 0.6499, 0.7342], ["O", 0.1521, 0.2417, 0.7546], ["O", 0.9156, 0.2217, 0.9629], ["O", 0.2589, 0.4837, 0.7614], ["O", 0.4947, 0.7098, 0.8855], ["O", 0.7846, 0.3984, 0.6995], ["La", 0.3317, 0.3205, 0.6473], ["O", 0.2909, 0.7583, 0.9169], ["La", 0.6285, 0.9896, 0.7977], ["La", 0.7086, 0.1567, 0.9373], ["O", 0.2461, 0.5854, 0.9652], ["O", 0.6958, 0.335, 0.9621], ["O", 0.7516, 0.9191, 0.661]]}, "definitions": "The barrier for holes is the channel's valence edge less the insulator's, and that for electrons is the insulator's conduction edge less the channel's. By our own rule, the glass's valence edge passes over one filled level for every 20 anions, which in oxides usually puts it 0.2 to 0.7 eV under the highest, and with nitrogen can put it further. Its conduction edge passes over up to as many empty levels that are spread over fewer than ten atoms.", "run_times": ["r²SCAN and HSE06 on the channel's crystal (4 atoms): 11 s on 16 vCPUs (Intel Xeon).", "melt, quench and vibrations of the glass with PET-MAD, 6 runs (95 atoms): 831 to 1,087 s each on 4 vCPUs (Intel Xeon).", "r²SCAN relaxation of the glass in the DFT code, 6 runs (95 atoms): 222 to 723 s each on 16 vCPUs (AMD EPYC, Intel Xeon).", "levels of the glass in the DFT code, once with HSE06 and twice with dielectric-dependent PBE0, 6 runs (95 atoms): 248 to 465 s each on 16 vCPUs (AMD EPYC, Intel Xeon).", "melt and quench of the insulator on the channel with PET-MAD, 10 runs (277 atoms): 621 to 2,368 s each on 16 vCPUs (AMD EPYC, Intel Xeon).", "r²SCAN relaxation of the stack in the DFT code, 10 runs (367 atoms): 546 to 1,194 s each on 16 vCPUs (AMD EPYC, Intel Xeon)."]}